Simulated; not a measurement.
{"formula": "Zr2RuSi2", "space_group": "C2/m", "property": "orbital make-up of the electronic states", "method": {"name": "r²SCAN, with Löwdin's projections of the states", "program": "our DFT code", "known_error": "In our tests on 61 crystals, our DFT code and VASP agreed within 0.05 eV on a centre and 1 point on a share nine times in ten, but another choice of orbitals often changes a share by 10 to 60% of itself, and typically moves a centre by 0.1 eV, or by 0.3 for an early metal's d and 0.7 for a metal's p."}, "notes": ["Our DFT code projects the states on free atoms' orbitals, made orthogonal by Löwdin's method, and our own script averages over energy, so counts and shares are approximate.", "A shell's centre is the mean energy of the middle 80% of its filled states, over all its element's atoms, and its marks are the means around their 10% and 90% points. Its count includes its share of the bonds, so a formally empty shell has one too.", "Energies are from the Fermi level, and states are counted down to −12 eV, or −17 for Zr 4d and Si 3p. A shell may have gaps between its marks, so its centre is a mean and needn't be a level. Weight in a distant band can pull a mark far out, and the centre too.", "Densities of states are of both spins, and are converged to about 5%, except beside narrow peaks and in dips. Those at the Fermi level are averaged over about 0.1 eV, so beside a steep edge they take in its tail.", "The rest of the states lies in shells that aren't named, such as most elements' outer s, or in no orbital, as between the atoms. Most metals' empty p shells aren't projected on, so their neighbours' counts and shares take in part of that weight."], "values": {"filled_shells": {"Zr 4d": {"electrons_per_atom": 3.1, "centre_eV": -2.24, "lower_mark_eV": -6.1, "upper_mark_eV": -0.5}, "Ru 4d": {"electrons_per_atom": 7.5, "centre_eV": -2.93, "lower_mark_eV": -5.3, "upper_mark_eV": -1.0}, "Si 3p": {"electrons_per_atom": 2.9, "centre_eV": -3.55, "lower_mark_eV": -6.2, "upper_mark_eV": -1.3}}, "states_at_the_fermi_level_per_eV_per_atom": 0.4, "mean_states_per_eV_per_atom_in_ranges_from_the_fermi_level": {"−1.5 to 0 eV": 0.63, "−0.3 to 0 eV": 0.37, "0 to 0.3 eV": 0.56, "0 to 1.5 eV": 0.48}, "shares_at_the_fermi_level_percent": {"Zr 4d": 57, "Ru 4d": 25, "Si 3p": 12, "the rest": 7}, "states_at_the_fermi_level_per_eV_per_atom_of_its_element": {"Zr 4d": 0.57, "Ru 4d": 0.5, "Si 3p": 0.12}}, "structure": {"cell": {"a": 10.059, "b": 4.011, "c": 9.551, "beta": 118.36}, "sites": [["Zr", "4i", 0.0049, 0, 0.1787], ["Zr", "4i", 0.1849, 0, 0.5997], ["Ru", "4i", 0.2763, 0, 0.1265], ["Si", "4i", 0.3585, 0, 0.9282], ["Si", "4i", 0.4845, 0, 0.6215]], "relaxed_in": "r²SCAN", "starting_structure": "a calculated one from the Alexandria database"}, "ground_state": {"method": "r²SCAN", "program": "our DFT code", "energy_above_hull_meV_per_atom": 19, "magnetic_order": "none"}, "notes_on_the_results": {"notes": ["Within 1.5 eV of the Fermi level the density of states, per eV and atom and averaged over about 0.1 eV, is highest (0.90) at the lower end of that range. Within 1.5 eV of the Fermi level it is lowest (0.26) at +0.85 eV."]}, "run_times": {"this_property": ["Our DFT code, r²SCAN single point with density of states (10 atoms, 10×10×10 k-mesh, 18×18×18 k-mesh for the density of states): 91 s on 16 vCPUs (AMD EPYC)."]}}